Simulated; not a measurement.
{"material": "amorphous Ge₄₂S₅₈", "family": "infrared chalcogenide glasses", "design": {"base": "S", "second": "Ge", "second_percent": 42, "third": null, "third_percent": 0, "fourth": null, "fourth_percent": 0}, "nominal_atomic_percent": {"Ge": 42.0, "S": 58.0}, "method": "One cell of this glass, which learned potentials quenched from the melt and DFT then relaxed. One cell's values scatter about the glass's. The melts were cooled under a load, which was chosen to bring six trial glasses near their measured densities. So fast a quench leaves more disorder than a real glass has, and the composition may really crystallise or unmix. VASP then calculated the cells in r²SCAN+rVV10 at one k-point, without spin. A cell counts as relaxed if no force is over 0.15 eV/Å. A learned potential proposes how the ions follow a strain or a field, and directions in which it slides are pinned. That can leave one cell's modulus a fifth too high. The moduli are Voigt's averages, an upper bound. Neighbours are counted within 0.4 Å of the sum of their covalent radii but not across four-membered rings, and their means are over the atoms. The mean bond length averages each kind of bond's median. The formation energy is from the elements' crystals and molecules, whose runs had their own cutoff and k-meshes, with no correction. The electrons' responses are plain r²SCAN's. The spectrum is of independent electrons on a finer mesh, with the empty bands raised by HSE06's shift. Tauc's line is fitted where α is 100,000 to 400,000 per cm. The index is at 1550 nm, from that spectrum alone. The index leaves out the defects' absorption, below the Tauc gap or under 0.25 eV in r²SCAN. A nearly gapless cell's index can be a fifth from the others'.", "check_against_measurements": {"summary": "Against measurements on chalcogenide films and glasses, this method's mean error, and its root-mean-square error in a change, were: density 3% low and 4% (32 cases, and 1 with no value); Young's modulus 14% low and 20% (32 cases); index 7% high and 11% (18 cases); dielectric constant κ 4% high and 24% (8 cases, and 2 with no value); Tauc gap 22% low and 29% (27 cases). Over amorphous materials of all sorts, they were 1% high and 2% for 50 bond lengths, and 1% high and 13% for 53 coordination numbers. Between like materials the Tauc gap did no better than predicting no change. There were too few cases to judge dielectric constant κ. No formation energy or thermal conductivity was compared.", "properties": {"density": {"bar": "met", "least_change_taken_as_resolved": "10%"}, "Young's modulus": {"bar": "missed, with an error in a change of 20%, against a bar of 13% and 44% for predicting no change", "least_change_taken_as_resolved": "22%"}, "refractive index": {"bar": "missed, with an error in a change of 11%, against a bar of 3.5% and 22% for predicting no change", "least_change_taken_as_resolved": "13%"}, "mean bond length": {"bar": "missed, with an error in a change of 2.7% among films, against a bar of 2% and 22% for predicting no change", "least_change_taken_as_resolved": "4%"}, "mean coordination number": {"bar": "missed, with an error in a change of 13% (15% among films), against a bar of 10% and 69% for predicting no change", "least_change_taken_as_resolved": "17%"}}, "failed": {"Tauc gap, between like materials": "an error in a change of 29%, against a bar of 9% and 24% for predicting no change"}}, "atoms_in_the_cell": {"Ge": 42, "S": 58}, "density_g_per_cm3": 3.339, "youngs_modulus_gpa": 31.347, "mean_coordination": 2.8, "mean_bond_length_angstrom": 2.29, "formation_energy_ev_per_atom": -0.235, "bulk_modulus_gpa": 21.365, "shear_modulus_gpa": 12.484, "failures": [], "structure_from_the_learned_potential": {"cubic_cell_side_angstrom": 13.466, "positions_angstrom": {"Ge": [[6.4, 2.175, 7.264], [7.508, 2.191, 11.207], [7.57, 11.555, 4.691], [8.315, 8.37, 5.609], [10.061, 5.769, 4.12], [3.995, 1.788, 9.999], [12.579, 8.216, 11.656], [10.297, 11.133, 6.501], [8.305, 4.826, 5.447], [5.592, 4.822, 9.817], [2.271, 4.762, 3.223], [13.234, 2.769, 2.94], [5.725, 4.924, 3.033], [11.402, 3.171, 5.792], [6.916, 12.506, 1.349], [13.135, 10.47, 4.059], [1.321, 0.98, 12.535], [9.843, 0.513, 1.495], [11.157, 0.835, 12.038], [8.611, 6.044, 1.184], [2.727, 8.539, 11.911], [3.179, 3.209, 1.552], [10.128, 8.64, 12.234], [12.164, 7.085, 7.457], [1.857, 5.177, 11.563], [3.922, 7.514, 0.482], [2.92, 2.698, 7.83], [9.164, 12.562, 9.225], [1.494, 12.325, 4.211], [1.303, 0.691, 2.557], [13.358, 4.355, 8.36], [1.372, 8.268, 2.642], [2.875, 6.995, 9.937], [3.025, 9.474, 5.848], [9.128, 5.544, 11.288], [11.482, 4.416, 11.198], [12.531, 10.519, 8.981], [5.593, 10.452, 12.629], [9.057, 10.834, 12.808], [4.703, 12.734, 6.215], [1.793, 11.357, 7.255], [4.932, 9.778, 8.97]], "S": [[0.826, 6.034, 7.326], [3.779, 11.709, 4.425], [10.024, 7.995, 4.189], [0.924, 11.625, 9.321], [6.994, 6.713, 2.606], [3.874, 10.439, 11.132], [13.036, 8.347, 9.441], [7.338, 11.256, 11.424], [10.023, 4.664, 2.198], [8.906, 7.706, 10.633], [11.388, 5.243, 8.952], [10.742, 12.373, 13.224], [7.831, 4.363, 9.686], [13.139, 9.506, 1.972], [4.008, 5.788, 4.175], [1.116, 13.243, 6.21], [4.9, 11.963, 0.638], [4.393, 1.47, 6.125], [7.36, 6.557, 6.55], [6.867, 3.505, 4.362], [5.249, 3.916, 1.097], [9.348, 3.298, 6.716], [0.989, 8.61, 4.882], [3.2, 0.314, 11.516], [5.201, 6.892, 10.358], [9.729, 1.26, 10.338], [6.893, 12.468, 6.644], [3.5, 1.202, 2.336], [10.963, 2.225, 0.234], [11.604, 1.666, 4.213], [1.578, 3.114, 13.358], [1.299, 3.43, 4.658], [0.848, 12.983, 0.647], [4.604, 3.549, 11.352], [6.674, 9.516, 4.551], [6.765, 13.194, 3.452], [10.806, 11.074, 10.194], [3.328, 9.083, 2.133], [10.055, 7.704, 0.792], [0.721, 9.531, 12.422], [3.089, 8.543, 8.27], [13.127, 0.782, 11.014], [9.79, 11.377, 4.365], [5.969, 8.458, 13.41], [10.341, 13.157, 7.34], [1.164, 3.595, 10.03], [8.978, 9.546, 7.417], [11.984, 5.225, 5.059], [4.9, 4.184, 7.757], [3.867, 12.023, 8.169], [6.141, 1.013, 9.508], [7.783, 0.79, 0.337], [7.651, 5.089, 12.925], [12.809, 2.452, 7.373], [8.27, 10.713, 1.423], [12.35, 10.285, 6.75], [12.931, 6.051, 12.22], [0.864, 6.149, 2.144]]}}, "structure_relaxed_by_dft": {"cubic_cell_side_angstrom": 13.465, "positions_angstrom": {"Ge": [[6.417, 2.158, 7.304], [7.512, 2.171, 11.247], [7.56, 11.57, 4.716], [8.323, 8.395, 5.587], [10.103, 5.789, 4.122], [3.968, 1.787, 9.999], [12.604, 8.252, 11.656], [10.267, 11.165, 6.528], [8.344, 4.855, 5.451], [5.602, 4.835, 9.816], [2.305, 4.72, 3.243], [13.215, 2.818, 2.93], [5.759, 4.912, 3.023], [11.42, 3.169, 5.783], [6.916, 12.471, 1.346], [13.04, 10.485, 4.008], [1.286, 0.985, 12.556], [9.832, 0.449, 1.533], [11.147, 0.823, 12.057], [8.618, 6.033, 1.175], [2.768, 8.619, 11.959], [3.182, 3.144, 1.588], [10.141, 8.637, 12.197], [12.137, 7.087, 7.455], [1.985, 5.173, 11.521], [3.889, 7.553, 0.535], [2.949, 2.648, 7.765], [9.119, 12.616, 9.255], [1.476, 12.25, 4.102], [1.203, 0.686, 2.537], [13.386, 4.36, 8.36], [1.291, 8.209, 2.698], [2.94, 7.074, 9.985], [2.94, 9.453, 5.789], [9.137, 5.543, 11.288], [11.537, 4.473, 11.248], [12.53, 10.533, 8.981], [5.622, 10.43, 12.61], [9.074, 10.799, 12.794], [4.701, 12.733, 6.187], [1.767, 11.383, 7.202], [4.954, 9.877, 8.891]], "S": [[0.822, 6.048, 7.312], [3.826, 11.655, 4.42], [10.053, 8.02, 4.188], [0.901, 11.685, 9.285], [7.022, 6.722, 2.611], [3.933, 10.469, 11.088], [13.076, 8.366, 9.434], [7.362, 11.304, 11.425], [10.053, 4.667, 2.199], [8.896, 7.703, 10.602], [11.414, 5.239, 8.99], [10.758, 12.328, 13.208], [7.833, 4.328, 9.698], [12.979, 9.348, 2.023], [4.044, 5.779, 4.176], [1.127, 13.247, 6.104], [4.898, 11.933, 0.638], [4.438, 1.488, 6.082], [7.374, 6.585, 6.539], [6.919, 3.516, 4.365], [5.287, 3.819, 1.139], [9.382, 3.335, 6.74], [0.839, 8.602, 4.93], [3.183, 0.337, 11.557], [5.273, 6.923, 10.332], [9.731, 1.338, 10.361], [6.873, 12.449, 6.689], [3.447, 1.124, 2.366], [10.995, 2.153, 0.309], [11.559, 1.664, 4.206], [1.527, 3.097, 13.418], [1.337, 3.39, 4.693], [0.831, 12.926, 0.609], [4.534, 3.59, 11.333], [6.671, 9.52, 4.526], [6.808, 13.212, 3.442], [10.741, 11.039, 10.135], [3.231, 9.104, 2.229], [10.141, 7.594, 0.728], [0.734, 9.575, 12.449], [3.105, 8.587, 8.26], [13.09, 0.881, 10.996], [9.791, 11.384, 4.38], [5.964, 8.446, 13.431], [10.27, 13.204, 7.342], [1.189, 3.582, 10.016], [8.943, 9.566, 7.421], [12.036, 5.222, 5.058], [4.907, 4.164, 7.754], [3.823, 12.088, 8.145], [6.126, 0.996, 9.54], [7.784, 0.773, 0.344], [7.636, 5.091, 12.919], [12.829, 2.449, 7.368], [8.291, 10.679, 1.419], [12.315, 10.304, 6.757], [13.025, 6.106, 12.217], [0.856, 6.085, 2.163]]}}, "run_times": ["melt and quench on a learned NEP in LAMMPS, and an anneal on PET-MAD-S 1.6, 6 runs (100 atoms): 1,227 to 1,414 s each on 4 vCPUs (AMD EPYC).", "r²SCAN+rVV10 relaxation in VASP, 6 runs (100 atoms): 282 to 1,413 s each on 16 vCPUs (AMD EPYC).", "r²SCAN response to a field in VASP, 4 runs (100 atoms): 868 to 2,356 s each on 16 vCPUs (AMD EPYC, Intel Xeon).", "r²SCAN+rVV10 force constants in VASP, 4 runs (100 atoms): 428 to 745 s each on 16 vCPUs (AMD EPYC).", "r²SCAN+rVV10 elastic constants in VASP, 6 runs (100 atoms): 608 to 1,185 s each on 16 vCPUs (AMD EPYC).", "HSE06 levels in VASP, 4 runs (100 atoms): 107 to 184 s each on 16 vCPUs (AMD EPYC).", "r²SCAN optical spectrum in VASP, 4 runs (100 atoms): 365 to 634 s each on 16 vCPUs (AMD EPYC, Intel Xeon)."]}